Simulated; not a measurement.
{"formula": "Sr2ZrTiO6", "space_group": "P4mm", "property": "effective masses", "method": {"name": "r²SCAN without spin–orbit coupling or phonons, as the bare bands' conductivity masses, averaged over each edge's carriers at 300 K", "program": "The DFT code and BoltzTraP2 26.3.1", "known_error": "In our tests against HSE06 with spin–orbit coupling, r²SCAN's mean masses were 8% off for the electrons of 12 semiconductors and 13% off for the holes of nine, which were mostly too light."}, "notes": ["A carrier's mass is the harmonic mean over directions.", "The distance to the next band is the least at one k-point, among the states within 0.1 eV of the edge.", "Values are capped at 50 mₑ. A heavier mass is only rough, and the interpolation's noise can make it far too light.", "The remaining notes are on the crystal's structure and ground state.", "The gap in r²SCAN is typically 20 to 30% too narrow, by our tests."], "structure": {"cell": {"a": 4.024, "c": 8.149}, "sites": [["Sr", "1a", 0, 0, 0], ["Sr", "1a", 0, 0, 0.467], ["Zr", "1b", 0.5, 0.5, 0.7224], ["Ti", "1b", 0.5, 0.5, 0.2239], ["O", "1b", 0.5, 0.5, 0.4469], ["O", "1b", 0.5, 0.5, 0.9712], ["O", "2c", 0.5, 0, 0.2099], ["O", "2c", 0.5, 0, 0.6912]], "relaxed_in": "r²SCAN", "starting_structure": "a calculated one from the Materials Project"}, "values": {"electron_mass_mₑ": 0.78, "electron_masses_by_direction_mₑ": {"in the ab plane": 0.52, "along c": "over 50"}, "electron_density_of_states_mass_mₑ": 1.8, "effective_density_of_conduction_states_at_300_K_per_cm3": 6.3e+19, "conduction_bottom_at": "Γ", "distance_to_the_next_conduction_band_eV": 0.83, "hole_mass_mₑ": 1.8, "hole_masses_by_direction_mₑ": {"in the ab plane": 1.4, "along c": 5.3}, "hole_density_of_states_mass_mₑ": 3.6, "effective_density_of_valence_states_at_300_K_per_cm3": 1.7e+20, "valence_top_at": "M", "distance_to_the_next_valence_band_eV": 0.01}, "ground_state": {"method": "r²SCAN", "program": "dft", "energy_above_hull_meV_per_atom": 47, "magnetic_order": "none"}, "notes_on_the_results": {"notes": ["Electrons, whose edge lies at Γ: 0.52 mₑ in the ab plane and 2200 along c, with a harmonic mean of 0.78. Their density-of-states mass, with all bands and valleys, is 1.85 mₑ. At the edge's own wavevector, the next band lies 0.92 eV higher. Among the states within 0.1 eV of the edge, that vertical distance falls to about 0.83 eV.", "The remaining notes are on the crystal's structure and ground state.", "Another structure of this formula, one from the Materials Project in space group I4/m, lies 33 meV per atom below the crystal."]}, "run_times": {"this_property": ["r²SCAN single point with band energies, 2 runs (10 atoms, 64 k-points): 9 s (bands at 25 k-points) and 12 s (bands at 50 k-points) on 4 vCPUs (Intel Xeon).", "r²SCAN single point with band energies, 4 runs (10 atoms, 64 k-points): from 8 s (bands at 246 k-points) to 16 s (bands at 320 k-points) on 16 vCPUs (AMD EPYC), summing to 48 s.", "BoltzTraP2, band interpolation and Boltzmann transport (10 atoms, 5 bands, 509 irreducible k-points): 17 s on 4 vCPUs (AMD EPYC).", "Together these used 15 vCPU-minutes."]}}